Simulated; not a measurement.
{"series": "A free film of θ (C2/m) Al2O3 with (-201) faces, 6 layers of cations thick, in a 2×1 cell, at its crystal's own lattice, with both faces ended alike", "what_changes": "the ending", "about": "These values are gathered from the members' own records, and the series may have further members that aren't given here. A pair of members is compared in the methods that have both. The methods disagree on it if two put it in opposite orders, each by more than any stated margin, and it's otherwise too close to tell if one is within that margin. Signs are counted likewise. A percentage is null where the mean size is within the margin. Agreement between methods doesn't show that they're right.", "quantities": [{"quantity": "the mean surface energy of its two faces, against free H2O at 0 K, in J/m²", "methods_and_checks": ["Single points, in VASP unless another code is named, on r²SCAN+rVV10 structures that the learned potential PET-MAD searched, at 0 K with static nuclei. One-shot HSE06 is HSE06's energy and levels on r²SCAN+rVV10's orbitals, without self-consistency. r²SCAN+rVV10's adsorption energies of water, with no vibrations, against 10 heats measured on oxides' powders: 39% off on average (our mark is 25%), and 10 are too large in size; the changes between them are 59% off (mark 50%), and 26 of 33 go the right way. This missed our marks. r²SCAN+rVV10's adsorption energies of water and ammonia, with no vibrations, against 6 from thermal desorption off single faces of TiO2 and MgO: 24% off on average (our mark is 25%), and 5 are too large in size; the changes between them are 40% off (mark 50%), and 6 of 6 go the right way. This met our marks. r²SCAN+rVV10's surface energies with water, against 7 measured on powders: 62% off on average (our mark is 25%), and 0 are too large in size; the changes between them are 92% off (mark 50%), and 13 of 17 go the right way. This missed our marks. A search with twice the effort, from another seed, found a lower form, by over 0.02 J/m², in 3 of 34 films with an ending or moved ions that keep their phase. The largest gain was 0.09 J/m², or 8% of their mean surface energy. The records give the forms so found, but a film with no such start may have missed as much."], "members": [{"member": "2 × (H2O taken up) on each face", "r²SCAN+rVV10": -0.006, "r²SCAN": -0.114, "PBEsol": -0.143, "LDA": -0.224, "one-shot HSE06": -0.094}, {"member": "4 × (H2O taken up) on each face", "note": "Some of its molecules are on no cation, and its levels depend on how those are turned, so they aren't compared.", "r²SCAN+rVV10": -0.814, "r²SCAN": -0.833, "PBEsol": -0.905, "LDA": -1.253, "one-shot HSE06": -0.729}], "agreement": {"margin": 0.02, "all methods": {"on_each_member's_sign": {"agree": 1, "disagree": 0, "too_close_to_tell": 1}, "on_each_pair's_order": {"agree": 1, "disagree": 0}}, "r²SCAN against r²SCAN+rVV10": {"on_each_member's_sign": {"agree": 1, "disagree": 0, "too_close_to_tell": 1}, "on_each_pair's_order": {"agree": 1, "disagree": 0}, "mean_difference": -0.0635, "mean_absolute_difference_as_percent_of_the_mean_size": 15.5, "mean_absolute_difference_in_changes_between_members_as_percent_of_their_mean_size": 11.0}, "PBEsol against r²SCAN+rVV10": {"on_each_member's_sign": {"agree": 1, "disagree": 0, "too_close_to_tell": 1}, "on_each_pair's_order": {"agree": 1, "disagree": 0}, "mean_difference": -0.114, "mean_absolute_difference_as_percent_of_the_mean_size": 27.8, "mean_absolute_difference_in_changes_between_members_as_percent_of_their_mean_size": 5.7}, "LDA against r²SCAN+rVV10": {"on_each_member's_sign": {"agree": 1, "disagree": 0, "too_close_to_tell": 1}, "on_each_pair's_order": {"agree": 1, "disagree": 0}, "mean_difference": -0.328, "mean_absolute_difference_as_percent_of_the_mean_size": 80.1, "mean_absolute_difference_in_changes_between_members_as_percent_of_their_mean_size": 27.4}, "one-shot HSE06 against r²SCAN+rVV10": {"on_each_member's_sign": {"agree": 1, "disagree": 0, "too_close_to_tell": 1}, "on_each_pair's_order": {"agree": 1, "disagree": 0}, "mean_difference": -0.0015, "mean_absolute_difference_as_percent_of_the_mean_size": 21.1, "mean_absolute_difference_in_changes_between_members_as_percent_of_their_mean_size": 21.4}}}, {"quantity": "the film's energy over the compound's usual crystal, against free H2O at 0 K, in meV per cation", "methods_and_checks": ["Single points, in VASP unless another code is named, on r²SCAN+rVV10 structures that the learned potential PET-MAD searched, at 0 K with static nuclei. One-shot HSE06 is HSE06's energy and levels on r²SCAN+rVV10's orbitals, without self-consistency. r²SCAN+rVV10's adsorption energies of water, with no vibrations, against 10 heats measured on oxides' powders: 39% off on average (our mark is 25%), and 10 are too large in size; the changes between them are 59% off (mark 50%), and 26 of 33 go the right way. This missed our marks. r²SCAN+rVV10's adsorption energies of water and ammonia, with no vibrations, against 6 from thermal desorption off single faces of TiO2 and MgO: 24% off on average (our mark is 25%), and 5 are too large in size; the changes between them are 40% off (mark 50%), and 6 of 6 go the right way. This met our marks. r²SCAN+rVV10's surface energies with water, against 7 measured on powders: 62% off on average (our mark is 25%), and 0 are too large in size; the changes between them are 92% off (mark 50%), and 13 of 17 go the right way. This missed our marks. A search with twice the effort, from another seed, found a lower form, by over 0.02 J/m², in 3 of 34 films with an ending or moved ions that keep their phase. The largest gain was 0.09 J/m², or 8% of their mean surface energy. The records give the forms so found, but a film with no such start may have missed as much."], "members": [{"member": "2 × (H2O taken up) on each face", "r²SCAN+rVV10": 75.6, "r²SCAN": 30.2, "PBEsol": 64.0, "LDA": 80.0, "one-shot HSE06": 25.1}, {"member": "4 × (H2O taken up) on each face", "note": "Some of its molecules are on no cation, and its levels depend on how those are turned, so they aren't compared.", "r²SCAN+rVV10": -97.1, "r²SCAN": -123.4, "PBEsol": -98.9, "LDA": -140.0, "one-shot HSE06": -110.6}], "agreement": {"margin": 3.0, "all methods": {"on_each_member's_sign": {"agree": 2, "disagree": 0}, "on_each_pair's_order": {"agree": 1, "disagree": 0}}, "r²SCAN against r²SCAN+rVV10": {"on_each_member's_sign": {"agree": 2, "disagree": 0}, "on_each_pair's_order": {"agree": 1, "disagree": 0}, "mean_difference": -35.9, "mean_absolute_difference_as_percent_of_the_mean_size": 41.5, "mean_absolute_difference_in_changes_between_members_as_percent_of_their_mean_size": 11.1}, "PBEsol against r²SCAN+rVV10": {"on_each_member's_sign": {"agree": 2, "disagree": 0}, "on_each_pair's_order": {"agree": 1, "disagree": 0}, "mean_difference": -6.7, "mean_absolute_difference_as_percent_of_the_mean_size": 7.8, "mean_absolute_difference_in_changes_between_members_as_percent_of_their_mean_size": 5.7}, "LDA against r²SCAN+rVV10": {"on_each_member's_sign": {"agree": 2, "disagree": 0}, "on_each_pair's_order": {"agree": 1, "disagree": 0}, "mean_difference": -19.2, "mean_absolute_difference_as_percent_of_the_mean_size": 27.4, "mean_absolute_difference_in_changes_between_members_as_percent_of_their_mean_size": 27.4}, "one-shot HSE06 against r²SCAN+rVV10": {"on_each_member's_sign": {"agree": 2, "disagree": 0}, "on_each_pair's_order": {"agree": 1, "disagree": 0}, "mean_difference": -32.0, "mean_absolute_difference_as_percent_of_the_mean_size": 37.1, "mean_absolute_difference_in_changes_between_members_as_percent_of_their_mean_size": 21.4}}}, {"quantity": "the film's gap, in eV", "methods_and_checks": ["Single points, in VASP unless another code is named, on r²SCAN+rVV10 structures that the learned potential PET-MAD searched, at 0 K with static nuclei. One-shot HSE06 is HSE06's energy and levels on r²SCAN+rVV10's orbitals, without self-consistency. The crystals' ionisation energies in HSE06, one-shot or self-consistent, against 9 from photoemission on oxides and GaN: 7% off on average (our mark is 10%), and 3 are too large in size; the changes between them are 71% off (mark 50%), and 24 of 27 go the right way. This missed our marks. A search with twice the effort, from another seed, found a lower form, by over 0.02 J/m², in 3 of 34 films with an ending or moved ions that keep their phase. The largest gain was 0.09 J/m², or 8% of their mean surface energy. The records give the forms so found, but a film with no such start may have missed as much. With hydrogen on the faces, the levels depend on which of several nearly tied arrangements is lowest. In 33 of our first 94 watered films with several forms, those within 0.1 eV of each other differed by over 0.5 eV in the vacuum's step, and by up to 1.9 eV, or 30% of an ionisation energy. One-shot gaps are wider than self-consistent ones by 10% in TiO2, 32% in CeO2, and within 5% of them in our other compounds that had both."], "members": [{"member": "2 × (H2O taken up) on each face", "r²SCAN+rVV10": 4.1, "one-shot HSE06": 4.97}, {"member": "4 × (H2O taken up) on each face", "note": "Some of its molecules are on no cation, and its levels depend on how those are turned, so they aren't compared."}, {"member": "2 × (HF taken up) on each face", "r²SCAN+rVV10": 5.23, "one-shot HSE06": 6.13}], "agreement": {"margin": 0.05, "one-shot HSE06 against r²SCAN+rVV10": {"on_each_member's_sign": {"agree": 2, "disagree": 0}, "on_each_pair's_order": {"agree": 1, "disagree": 0}, "mean_difference": 0.885, "mean_absolute_difference_as_percent_of_the_mean_size": 19.0, "mean_absolute_difference_in_changes_between_members_as_percent_of_their_mean_size": 2.7}}}, {"quantity": "the crystal's ionisation energy through the film's faces, as their mean, in eV", "methods_and_checks": ["Single points, in VASP unless another code is named, on r²SCAN+rVV10 structures that the learned potential PET-MAD searched, at 0 K with static nuclei. One-shot HSE06 is HSE06's energy and levels on r²SCAN+rVV10's orbitals, without self-consistency. The crystals' ionisation energies in HSE06, one-shot or self-consistent, against 9 from photoemission on oxides and GaN: 7% off on average (our mark is 10%), and 3 are too large in size; the changes between them are 71% off (mark 50%), and 24 of 27 go the right way. This missed our marks. A search with twice the effort, from another seed, found a lower form, by over 0.02 J/m², in 3 of 34 films with an ending or moved ions that keep their phase. The largest gain was 0.09 J/m², or 8% of their mean surface energy. The records give the forms so found, but a film with no such start may have missed as much. With hydrogen on the faces, the levels depend on which of several nearly tied arrangements is lowest. In 33 of our first 94 watered films with several forms, those within 0.1 eV of each other differed by over 0.5 eV in the vacuum's step, and by up to 1.9 eV, or 30% of an ionisation energy. One-shot gaps are wider than self-consistent ones by 10% in TiO2, 32% in CeO2, and within 5% of them in our other compounds that had both."], "members": [{"member": "2 × (H2O taken up) on each face", "r²SCAN+rVV10": 5.25, "one-shot HSE06": 6.1}, {"member": "4 × (H2O taken up) on each face", "note": "Some of its molecules are on no cation, and its levels depend on how those are turned, so they aren't compared."}, {"member": "2 × (HF taken up) on each face", "r²SCAN+rVV10": 6.51, "one-shot HSE06": 7.35}], "agreement": {"margin": 0.05, "one-shot HSE06 against r²SCAN+rVV10": {"on_each_member's_sign": {"agree": 2, "disagree": 0}, "on_each_pair's_order": {"agree": 1, "disagree": 0}, "mean_difference": 0.845, "mean_absolute_difference_as_percent_of_the_mean_size": 14.4, "mean_absolute_difference_in_changes_between_members_as_percent_of_their_mean_size": 0.8}}}, {"quantity": "the energy of the change from the bare film, against free H2O at 0 K, in eV for each (H2O taken up)", "methods_and_checks": ["Single points, in VASP unless another code is named, on r²SCAN+rVV10 structures that the learned potential PET-MAD searched, at 0 K with static nuclei. One-shot HSE06 is HSE06's energy and levels on r²SCAN+rVV10's orbitals, without self-consistency. r²SCAN+rVV10's adsorption energies of water, with no vibrations, against 10 heats measured on oxides' powders: 39% off on average (our mark is 25%), and 10 are too large in size; the changes between them are 59% off (mark 50%), and 26 of 33 go the right way. This missed our marks. r²SCAN+rVV10's adsorption energies of water and ammonia, with no vibrations, against 6 from thermal desorption off single faces of TiO2 and MgO: 24% off on average (our mark is 25%), and 5 are too large in size; the changes between them are 40% off (mark 50%), and 6 of 6 go the right way. This met our marks. r²SCAN+rVV10's surface energies with water, against 7 measured on powders: 62% off on average (our mark is 25%), and 0 are too large in size; the changes between them are 92% off (mark 50%), and 13 of 17 go the right way. This missed our marks. A search with twice the effort, from another seed, found a lower form, by over 0.02 J/m², in 3 of 34 films with an ending or moved ions that keep their phase. The largest gain was 0.09 J/m², or 8% of their mean surface energy. The records give the forms so found, but a film with no such start may have missed as much."], "members": [{"member": "2 × (H2O taken up) on each face", "r²SCAN+rVV10": -2.096, "r²SCAN": -1.969, "PBEsol": -1.838, "LDA": -2.148, "one-shot HSE06": -1.732}, {"member": "4 × (H2O taken up) on each face", "note": "Some of its molecules are on no cation, and its levels depend on how those are turned, so they aren't compared.", "r²SCAN+rVV10": -1.566, "r²SCAN": -1.445, "PBEsol": -1.408, "LDA": -1.734, "one-shot HSE06": -1.273}], "agreement": {"margin": 0.03, "all methods": {"on_each_member's_sign": {"agree": 2, "disagree": 0}, "on_each_pair's_order": {"agree": 1, "disagree": 0}}, "r²SCAN against r²SCAN+rVV10": {"on_each_member's_sign": {"agree": 2, "disagree": 0}, "on_each_pair's_order": {"agree": 1, "disagree": 0}, "mean_difference": 0.124, "mean_absolute_difference_as_percent_of_the_mean_size": 6.8, "mean_absolute_difference_in_changes_between_members_as_percent_of_their_mean_size": 1.1}, "PBEsol against r²SCAN+rVV10": {"on_each_member's_sign": {"agree": 2, "disagree": 0}, "on_each_pair's_order": {"agree": 1, "disagree": 0}, "mean_difference": 0.208, "mean_absolute_difference_as_percent_of_the_mean_size": 11.4, "mean_absolute_difference_in_changes_between_members_as_percent_of_their_mean_size": 18.9}, "LDA against r²SCAN+rVV10": {"on_each_member's_sign": {"agree": 2, "disagree": 0}, "on_each_pair's_order": {"agree": 1, "disagree": 0}, "mean_difference": -0.11, "mean_absolute_difference_as_percent_of_the_mean_size": 6.0, "mean_absolute_difference_in_changes_between_members_as_percent_of_their_mean_size": 21.9}, "one-shot HSE06 against r²SCAN+rVV10": {"on_each_member's_sign": {"agree": 2, "disagree": 0}, "on_each_pair's_order": {"agree": 1, "disagree": 0}, "mean_difference": 0.329, "mean_absolute_difference_as_percent_of_the_mean_size": 17.9, "mean_absolute_difference_in_changes_between_members_as_percent_of_their_mean_size": 13.4}}}, {"quantity": "the mean surface stress, in N/m", "methods_and_checks": ["Single points, in VASP unless another code is named, on r²SCAN+rVV10 structures that the learned potential PET-MAD searched, at 0 K with static nuclei. One-shot HSE06 is HSE06's energy and levels on r²SCAN+rVV10's orbitals, without self-consistency. It hasn't been checked against measurements. A search with twice the effort, from another seed, found a lower form, by over 0.02 J/m², in 3 of 34 films with an ending or moved ions that keep their phase. The largest gain was 0.09 J/m², or 8% of their mean surface energy. The records give the forms so found, but a film with no such start may have missed as much."], "members": [{"member": "2 × (H2O taken up) on each face", "r²SCAN+rVV10": 2.25}, {"member": "4 × (H2O taken up) on each face", "note": "Some of its molecules are on no cation, and its levels depend on how those are turned, so they aren't compared.", "r²SCAN+rVV10": 0.38}, {"member": "2 × (HF taken up) on each face", "r²SCAN+rVV10": 2.94}]}]}